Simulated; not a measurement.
{"formula": "Fe2WAl", "space_group": "P4/mmm", "property": "Bader charges", "method": {"name": "r²SCAN, with Bader's analysis of the density", "program": "our DFT code", "known_error": "In our tests on over 100 crystals, our DFT code's and VASP's mean charges of an element differed by 0.01 e in the median, and by about 0.3 e at most, in perchlorates, where our DFT code's match a calculation with all the electrons."}, "notes": ["A Bader charge is not an oxidation state: in a salt it's usually smaller, and in an alloy it also counts how the atoms share the space.", "Our own script averages the atoms' charges, and gives any maximum of the density on a bond between two like atoms of a non-metal or metalloid to those atoms.", "Electrons between the atoms, as in an electride, count as an atom's unless the density has a maximum there.", "The values leave out spin–orbit coupling.", "The remaining notes are on the crystal's structure and ground state.", "r²SCAN puts the magnetic metals Cr, Fe and Co too low in energy beside many of their compounds, so one that has been made can seem unstable, most of all where that element is among its competing phases.", "r²SCAN can give a metal moments that are too large, or that the real one lacks, and can choose the wrong order."], "caution": "The crystal's structure or ground state is in some doubt; see the notes after the results.", "values": {"mean_charges_e": {"Fe": -0.79, "W": 0.19, "Al": 1.38}, "mean_basin_volumes_Å3": {"Fe": 14.3, "W": 15.6, "Al": 7.8}}, "structure": {"cell": {"a": 2.937, "c": 6.037}, "sites": [["Fe", "2g", 0, 0, 0.2547], ["W", "1c", 0.5, 0.5, 0], ["Al", "1d", 0.5, 0.5, 0.5]], "relaxed_in": "r²SCAN", "starting_structure": "a calculated one from the Open Quantum Materials Database"}, "ground_state": {"method": "r²SCAN", "program": "our DFT code", "energy_above_hull_meV_per_atom": 134, "magnetic_order": "antiferromagnetic"}, "notes_on_the_results": {"notes": ["The remaining notes are on the crystal's structure and ground state.", "Another structure of this formula, one from the Materials Project in space group Fm-3m, lies 70 meV per atom below the crystal."]}, "run_times": {"this_property": ["Our DFT code, r²SCAN single point with Bader charges (8 atoms, 800 k-points, spin-polarised): 39 s on 4 vCPUs (AMD EPYC)."]}}